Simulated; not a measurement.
{"material": "amorphous SiO₂/largely crystalline HfO₂ with an oxide layer of 75% La and 25% Ga", "family": "dipole layers between amorphous silica and largely crystalline hafnia", "design": {"dopant": "La", "codopant": "Ga", "share": 25}, "added_cations_1e14_per_cm2": {"Ga": 1.81, "La": 5.44}, "method": "Learned potentials made this structure. NEP89 quenched the two films, and PET-MAD relaxed them, and then, with every mass set to 25 u, melted the middle of the stack at 5000 K, held it at 3200 K for 4.5 ps, cooled it to 1400 K in 9 ps and then to 100 K, and relaxed it. r²SCAN at 500 eV (PAW, Γ point, dipole correction) then relaxed it for up to 12 steps, towards 0.12 eV/Å. Atoms tagged 0 stayed where the potentials put them, and those tagged 2 moved as one body. The undoped stacks' and crystalline oxides' values were calculated beforehand in the DFT code, with the same PAW files. A threshold shift is the vacuum step of a blank, which is the same stack with a layer of HfO₂, less this stack's.", "check_against_measurements": "This method missed its check: for six elements, differences between mean shifts were 0.32 V off, where 0.25 was allowed and predicting no change gives 0.44. That supports a large change's direction, and not its size. The other quantities are unchecked. No measured shift was compared for Ga.", "limits": "There is no silicon channel, gate metal or fixed charge, and the layer was put at the interface by hand. The potentials have no explicit long-range electrostatics. PET-MAD's energies favour large dipoles more than r²SCAN's do, so it probably exaggerates differences between layers. The slab's free faces can set its gap. The melt's height is fixed by an assumed volume for each oxide, which the added thickness mostly repeats.", "note": "This is one small glass. Its step scatters from glass to glass by 0.6 to 1.2 V, depending on the layer, so only the mean of many is a prediction. A state's shares are as the DFT code divides it among the atoms, and another division would give other shares.", "zero_of_the_shifts": "The blank only adds HfO₂ to HfO₂, which should shift nothing, yet its vacuum step lies 0.26 ± 0.05 V from that of the stack with no layer, for an unknown cause. So the zero of these shifts is unsure by about that much, and those from the blank were mostly more negative than the measured ones.", "threshold_shift_of_all_cells_V": {"mean": -0.557, "standard_error": 0.062, "cells": 128, "mean_from_the_stack_with_no_layer": -0.292}, "r2SCAN": {"vacuum_step_hafnia_less_silica_eV": -0.123, "slab_gap_eV": 4.192, "highest_filled_state_shares": {"Si": 0.0, "O": 0.94, "Hf": 0.05, "La": 0.01, "Ga": 0.0}, "lowest_empty_state_shares": {"Si": 0.19, "O": 0.64, "Hf": 0.02, "La": 0.1, "Ga": 0.05}, "threshold_shift_V": -1.25, "largest_force_left_eV_per_angstrom": 0.109, "dopants": {"Ga": {"effective_coordination_number": 4.05, "oxygen_bond_angstrom": 1.893, "share_of_its_oxygens_on_Si": 0.29, "share_of_its_oxygens_on_Hf": 0.29}, "La": {"effective_coordination_number": 5.24, "oxygen_bond_angstrom": 2.418, "share_of_its_oxygens_on_Si": 0.36, "share_of_its_oxygens_on_Hf": 0.56}}, "Si_O_Si_bridges": 44, "oxygens_on_one_Si": 8, "O_O_bonds": 0}, "structure_from_the_learned_potentials": {"cell_angstrom": [10.5, 10.5, 29.0], "elements": "Si Si Si O Si O Si O O O O Si Si Si Si O O Si O Si Si O O Si O Si O O Si O O Si O Si O Si Si O Si Si Si O O O O O O O O Si O O O O Si O O O O O O O O O O O O O O O O O O Hf Hf O O O O O O O O O Hf O O O O O O O O Hf O O O Hf O Hf O O Hf O Hf Hf Hf O O O Hf O O Hf Hf O O Hf O O Hf Hf O O O Hf Hf O O Hf Hf O Hf O O O O Hf Hf O O Hf O O O La Ga O Ga O O O La O La La O La O O O O O La", "tags": "10111100011101110101110110100110100001000111000001010100100100000101011121111211211122212221211122121122112222222211222211212111121121211212122111111111111111111111", "positions_angstrom": [[8.773, 9.724, 13.274], [4.583, 10.281, 6.039], [4.411, 6.696, 10.604], [0.198, 2.748, 14.769], [7.668, 10.344, 10.421], [9.395, 3.29, 9.698], [7.96, 3.932, 8.424], [3.571, 0.845, 5.281], [2.392, 4.998, 7.543], [0.93, 7.172, 11.556], [5.73, 6.646, 9.618], [4.209, 5.339, 13.332], [2.43, 1.911, 5.798], [0.548, 8.768, 11.441], [6.195, 2.298, 9.5], [3.041, 0.919, 9.873], [4.439, 0.126, 7.641], [0.15, 6.091, 10.585], [9.932, 1.533, 7.297], [10.245, 3.114, 11.024], [9.406, 2.231, 13.964], [10.299, 8.92, 10.011], [4.771, 2.489, 8.819], [2.221, 0.937, 11.307], [6.991, 3.546, 9.99], [3.667, 1.329, 8.443], [3.13, 6.512, 9.624], [2.744, 3.464, 5.369], [8.448, 7.494, 6.595], [9.278, 0.582, 14.014], [5.498, 0.409, 14.343], [3.612, 7.319, 6.326], [10.016, 8.931, 12.675], [7.721, 10.218, 5.857], [0.664, 5.128, 5.677], [2.115, 6.365, 8.374], [6.062, 6.389, 8.064], [1.01, 2.057, 11.083], [2.249, 4.91, 5.918], [8.604, 1.15, 8.15], [9.87, 1.815, 5.693], [3.115, 1.15, 12.62], [1.642, 9.91, 11.478], [9.106, 6.628, 10.333], [9.361, 3.34, 5.356], [0.924, 1.578, 5.228], [7.606, 2.42, 7.966], [9.434, 7.773, 7.873], [8.337, 8.736, 5.555], [9.079, 8.015, 9.442], [4.711, 6.505, 7.204], [4.368, 5.451, 11.698], [7.852, 10.403, 7.47], [7.706, 8.843, 9.8], [9.651, 4.77, 6.099], [9.295, 4.494, 7.672], [0.695, 6.162, 9.078], [6.132, 10.405, 5.512], [3.072, 6.178, 5.269], [8.888, 6.124, 14.767], [4.128, 8.732, 5.739], [7.008, 7.414, 7.289], [8.808, 6.131, 5.765], [6.715, 4.896, 8.054], [2.352, 7.602, 7.335], [6.354, 0.791, 10.08], [8.712, 0.802, 5.114], [7.769, 10.192, 12.029], [2.51, 1.845, 7.425], [8.839, 0.707, 9.687], [4.724, 3.898, 13.946], [0.313, 4.679, 11.374], [8.646, 1.779, 23.813], [3.083, 7.061, 19.744], [8.831, 0.084, 19.713], [3.088, 1.868, 15.6], [2.161, 10.142, 17.773], [8.616, 3.53, 21.858], [1.016, 5.613, 16.165], [8.055, 2.685, 14.709], [0.961, 8.765, 23.886], [4.565, 8.723, 20.198], [7.89, 8.912, 14.337], [4.393, 3.525, 18.333], [4.77, 5.267, 22.343], [8.65, 8.771, 23.822], [8.613, 0.018, 21.866], [1.903, 3.772, 17.921], [5.89, 3.52, 22.046], [3.4, 1.771, 23.825], [8.619, 7.029, 21.857], [4.62, 1.741, 20.251], [0.646, 7.023, 22.057], [2.966, 3.581, 19.712], [7.049, 5.959, 16.814], [6.829, 3.872, 19.037], [3.402, 8.762, 23.813], [7.36, 7.02, 23.439], [1.795, 7.112, 18.06], [10.026, 5.275, 22.344], [7.435, 9.093, 19.738], [9.422, 2.813, 12.429], [7.354, 3.525, 23.439], [3.367, 7.0, 21.865], [8.522, 7.158, 19.792], [3.233, 10.484, 19.602], [10.026, 8.77, 22.356], [3.36, 0.024, 21.868], [3.361, 3.511, 21.859], [3.4, 5.258, 23.819], [10.027, 1.772, 22.351], [0.959, 1.773, 23.881], [0.957, 5.273, 23.877], [7.358, 0.022, 23.447], [5.889, 8.646, 18.561], [9.981, 0.066, 18.104], [0.638, 3.522, 22.06], [2.111, 0.018, 23.456], [6.211, 8.768, 23.87], [0.639, 0.02, 22.073], [8.696, 3.428, 19.609], [5.574, 5.332, 18.201], [6.205, 5.271, 23.868], [9.508, 5.294, 20.136], [8.647, 5.279, 23.81], [8.632, 7.538, 16.196], [5.723, 2.038, 18.584], [7.135, 8.838, 16.921], [7.635, 1.447, 18.812], [2.11, 7.014, 23.45], [0.659, 8.873, 18.196], [9.491, 6.908, 18.039], [4.769, 1.772, 22.349], [9.913, 8.736, 20.097], [6.207, 1.778, 23.872], [9.76, 1.82, 20.293], [5.021, 0.047, 18.273], [4.778, 8.766, 22.346], [0.597, 5.289, 18.143], [5.885, 0.021, 22.062], [6.689, 6.764, 19.246], [2.11, 3.518, 23.448], [5.892, 7.017, 22.048], [4.436, 5.364, 20.104], [4.469, 8.083, 11.387], [5.373, 8.745, 13.302], [3.604, 0.552, 14.356], [4.513, 5.029, 16.357], [4.27, 3.265, 15.759], [2.716, 5.685, 13.883], [2.043, 8.839, 19.937], [10.343, 8.539, 16.307], [6.888, 4.767, 14.965], [5.226, 6.472, 13.992], [3.044, 7.013, 15.927], [1.078, 1.785, 17.2], [1.832, 5.342, 19.885], [7.134, 0.6, 15.776], [3.463, 9.168, 14.613], [4.424, 7.194, 18.036], [9.782, 3.676, 17.997], [2.157, 1.7, 19.503], [5.848, 2.448, 16.502], [0.429, 5.063, 14.141]]}, "structure_after_r2SCAN": {"cell_angstrom": [10.5, 10.5, 29.0], "elements": "Si Si Si O Si O Si O O O O Si Si Si Si O O Si O Si Si O O Si O Si O O Si O O Si O Si O Si Si O Si Si Si O O O O O O O O Si O O O O Si O O O O O O O O O O O O O O O O O O Hf Hf O O O O O O O O O Hf O O O O O O O O Hf O O O Hf O Hf O O Hf O Hf Hf Hf O O O Hf O O Hf Hf O O Hf O O Hf Hf O O O Hf Hf O O Hf Hf O Hf O O O O Hf Hf O O Hf O O O La Ga O Ga O O O La O La La O La O O O O O La", "tags": "10111100011101110101110110100110100001000111000001010100100100000101011121111211211122212221211122121122112222222211222211212111121121211212122111111111111111111111", "positions_angstrom": [[8.709, 9.972, 13.248], [4.583, 10.281, 6.039], [4.406, 6.896, 10.537], [0.058, 3.122, 14.566], [7.638, 10.386, 10.378], [9.285, 3.358, 9.615], [7.96, 3.932, 8.424], [3.571, 0.845, 5.281], [2.392, 4.998, 7.543], [0.793, 7.246, 11.574], [5.738, 6.718, 9.594], [4.052, 5.738, 13.244], [2.43, 1.911, 5.798], [0.464, 8.866, 11.446], [6.183, 2.317, 9.502], [3.007, 0.924, 9.848], [4.439, 0.126, 7.641], [0.1, 6.15, 10.546], [9.932, 1.533, 7.297], [10.166, 3.174, 10.915], [9.287, 2.493, 13.818], [10.244, 8.967, 9.998], [4.771, 2.489, 8.819], [2.124, 1.029, 11.234], [6.936, 3.565, 10.016], [3.667, 1.329, 8.443], [3.117, 6.612, 9.594], [2.744, 3.464, 5.369], [8.448, 7.494, 6.595], [9.192, 0.843, 13.974], [5.356, 0.826, 14.22], [3.612, 7.319, 6.326], [9.937, 9.116, 12.675], [7.721, 10.218, 5.857], [0.664, 5.128, 5.677], [2.115, 6.365, 8.374], [6.062, 6.389, 8.064], [0.904, 2.104, 10.901], [2.249, 4.91, 5.918], [8.604, 1.15, 8.15], [9.87, 1.815, 5.693], [2.968, 1.383, 12.535], [1.579, 9.99, 11.459], [9.055, 6.658, 10.289], [9.361, 3.34, 5.356], [0.924, 1.578, 5.228], [7.606, 2.42, 7.966], [9.434, 7.773, 7.873], [8.337, 8.736, 5.555], [9.035, 8.056, 9.425], [4.711, 6.505, 7.204], [4.32, 5.691, 11.634], [7.852, 10.403, 7.47], [7.669, 8.881, 9.78], [9.651, 4.77, 6.099], [9.295, 4.494, 7.672], [0.687, 6.19, 9.062], [6.132, 10.405, 5.512], [3.072, 6.178, 5.269], [8.653, 6.51, 14.535], [4.128, 8.732, 5.739], [7.008, 7.414, 7.289], [8.808, 6.131, 5.765], [6.715, 4.896, 8.054], [2.352, 7.602, 7.335], [6.32, 0.79, 10.005], [8.712, 0.802, 5.114], [7.725, 10.366, 11.975], [2.51, 1.845, 7.425], [8.837, 0.735, 9.682], [4.551, 4.304, 13.855], [0.247, 4.722, 11.291], [8.361, 2.433, 23.514], [2.801, 7.689, 19.46], [8.572, 0.715, 19.408], [2.915, 2.347, 15.469], [1.873, 10.747, 17.482], [8.33, 4.184, 21.56], [0.737, 6.193, 15.929], [7.936, 3.015, 14.508], [0.676, 9.419, 23.588], [4.28, 9.364, 19.914], [7.697, 9.21, 14.221], [4.112, 4.079, 18.01], [4.485, 5.921, 22.044], [8.364, 9.425, 23.524], [8.328, 0.672, 21.568], [1.624, 4.386, 17.682], [5.605, 4.174, 21.748], [3.115, 2.426, 23.526], [8.333, 7.683, 21.558], [4.34, 2.369, 19.965], [0.36, 7.677, 21.758], [2.706, 4.194, 19.429], [6.848, 6.445, 16.588], [6.535, 4.445, 18.813], [3.116, 9.416, 23.514], [7.074, 7.674, 23.14], [1.518, 7.724, 17.791], [9.74, 5.929, 22.045], [7.17, 9.721, 19.46], [9.275, 2.846, 12.234], [7.069, 4.179, 23.14], [3.081, 7.655, 21.566], [8.242, 7.808, 19.509], [2.953, 11.094, 19.302], [9.741, 9.424, 22.057], [3.075, 0.678, 21.569], [3.076, 4.165, 21.56], [3.114, 5.912, 23.52], [9.741, 2.427, 22.052], [0.674, 2.427, 23.582], [0.671, 5.927, 23.578], [7.072, 0.676, 23.148], [5.614, 9.249, 18.304], [9.682, 0.676, 17.757], [0.353, 4.177, 21.762], [1.825, 0.672, 23.157], [5.925, 9.422, 23.572], [0.354, 0.674, 21.774], [8.428, 4.082, 19.32], [5.316, 5.928, 17.946], [5.92, 5.925, 23.569], [9.252, 5.922, 19.855], [8.361, 5.933, 23.511], [8.352, 7.97, 15.939], [5.472, 2.63, 18.327], [6.874, 9.322, 16.695], [7.377, 2.006, 18.431], [1.824, 7.668, 23.151], [0.359, 9.473, 17.881], [9.237, 7.487, 17.803], [4.484, 2.426, 22.05], [9.648, 9.385, 19.779], [5.922, 2.432, 23.573], [9.471, 2.463, 19.98], [4.766, 0.649, 17.971], [4.492, 9.42, 22.047], [0.322, 5.909, 17.919], [5.6, 0.676, 21.763], [6.415, 7.375, 18.984], [1.825, 4.173, 23.149], [5.606, 7.671, 21.749], [4.159, 5.964, 19.803], [4.458, 8.333, 11.212], [5.225, 9.156, 13.171], [3.482, 0.987, 14.309], [4.264, 5.605, 16.137], [4.041, 3.793, 15.659], [2.539, 6.104, 13.703], [1.764, 9.464, 19.644], [10.038, 9.054, 16.027], [6.733, 5.102, 14.809], [5.058, 6.909, 13.842], [2.809, 7.555, 15.696], [0.827, 2.372, 16.956], [1.568, 5.971, 19.633], [6.969, 1.074, 15.699], [3.318, 9.606, 14.519], [4.164, 7.795, 17.769], [9.479, 4.328, 17.692], [1.886, 2.308, 19.239], [5.693, 3.04, 16.265], [0.229, 5.49, 13.97]]}, "run_times": ["melt and quench of 2 cells with the learned potential PET-MAD, 64 runs (164 atoms): 2,234 to 7,259 s each on 4 vCPUs (AMD EPYC, Intel Xeon).", "r²SCAN relaxation, 128 runs (164 atoms): 120 to 1,363 s each on 16 vCPUs (AMD EPYC, Intel Xeon).", "HSE06 single point, 4 runs (164 atoms): 431 to 812 s each on 16 vCPUs (AMD EPYC, Intel Xeon)."]}